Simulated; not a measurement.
{"formula": "La2SiN3", "space_group": "Cmce", "property": "Bader charges", "method": {"name": "r²SCAN, with Bader's analysis of the density", "program": "our DFT code", "known_error": "In our tests on over 100 crystals, our DFT code's and VASP's mean charges of an element differed by 0.01 e in the median, and by about 0.3 e at most, in perchlorates, where our DFT code's match a calculation with all the electrons."}, "notes": ["Sites are numbered by element in the order of the structure's list, and are given only where an element's atoms differ by 0.05 e or more.", "A Bader charge is not an oxidation state: in a salt it's usually smaller, and in an alloy it also counts how the atoms share the space.", "Our own script averages the atoms' charges, and gives any maximum of the density on a bond between two like atoms of a non-metal or metalloid to those atoms.", "Electrons between the atoms, as in an electride, count as an atom's unless the density has a maximum there."], "values": {"mean_charges_e": {"La": 1.69, "Si": 3.12, "N": -2.17}, "charges_of_unlike_sites_e": {"N1": -2.28, "N2": -2.1, "N3": -2.11}, "mean_basin_volumes_Å3": {"La": 20.1, "Si": 3.3, "N": 15.4}}, "structure": {"cell": {"a": 5.465, "b": 10.934, "c": 12.015}, "sites": [["La", "8f", 0, 0.0592, 0.141], ["La", "8f", 0, 0.1391, 0.572], ["Si", "8f", 0, 0.2437, 0.3328], ["N", "8e", 0.25, 0.2764, 0.25], ["N", "8f", 0, 0.0847, 0.3615], ["N", "8f", 0, 0.1577, 0.9477]], "relaxed_in": "r²SCAN", "starting_structure": "a calculated one from the Alexandria database"}, "ground_state": {"method": "r²SCAN", "program": "our DFT code", "energy_above_hull_meV_per_atom": 35, "magnetic_order": "none"}, "run_times": {"this_property": ["Our DFT code, r²SCAN single point with Bader charges (24 atoms, 240 k-points): 23 s on 16 vCPUs (AMD EPYC)."]}}